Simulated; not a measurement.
{"formula": "NaAcTiO4", "space_group": "P4/nmm", "property": "refractive index and optical absorption", "method": {"name": "r²SCAN by independent particles, moved to HSE06's gap, without excitons, local fields, phonons or spin–orbit coupling", "program": "dft", "known_error": "In our tests on 54 crystals with direct gaps over 1.2 eV, it missed the refractive index measured below the gap by 3% on average, while Abbe numbers were about a quarter too high, and absorption near the edge was often only half the measured."}, "notes": ["The onsets share the error of HSE06's gap. In our tests on 35 oxides of early transition metals to which it gave over 4 eV, HSE06's gap was always wider than the measured one, mostly an edge of absorption, by 1.0 eV on average.", "Coordinates of k are in the reciprocal axes of the conventional cell.", "The remaining notes are on the crystal's structure and ground state.", "The gap in r²SCAN is typically 20 to 30% too narrow, by our tests."], "caution": "Some of these results are doubtful; see the notes after them.", "values": {"refractive_index_at_long_wavelengths": 1.99, "electronic_permittivity": 3.95, "refractive_index_at_589_nm": 2.03, "refractive_index_at_589_nm_by_polarisation": {"across c": 2.02, "along c": 2.05}, "birefringence_at_long_wavelengths": 0.037, "birefringence_at_589_nm": 0.033, "abbe_number": 33, "onset_of_direct_absorption_at_1_per_μm_eV": 4.38, "onset_above_band_gap_eV": 0.19, "onset_of_direct_absorption_at_10_per_μm_eV": 5.29, "direct_absorption_at_589_nm_per_μm": 0, "efficiency_of_an_ideal_solar_cell_0.5_μm_thick_by_direct_absorption_percent": 0.0}, "structure": {"origin_choice": 2, "cell": {"a": 3.794, "c": 13.438}, "sites": [["Na", "2c", 0.25, 0.25, 0.0831], ["Ac", "2c", 0.25, 0.25, 0.3854], ["Ti", "2c", 0.25, 0.25, 0.7848], ["O", "2c", 0.25, 0.25, 0.5749], ["O", "2c", 0.25, 0.25, 0.9135], ["O", "4f", 0.75, 0.25, 0.2501]], "relaxed_in": "r²SCAN", "starting_structure": "a guess, made by putting other elements into another crystal's structure, and relaxing or resizing it with learned potentials"}, "ground_state": {"method": "r²SCAN", "program": "dft", "energy_above_hull_meV_per_atom": 5, "magnetic_order": "none"}, "notes_on_the_results": {"notes": ["Every transition is moved up by 1.21 eV, which makes the least direct gap 4.38 eV, as in HSE06. The band gap in HSE06 is 4.18 eV, and without phonons nothing is absorbed between the two.", "The transition across r²SCAN's least direct gap, at a point near k = (0.04, 0, 0), is weak: its Kane energy 2|p|²/m is 0.26 eV, as a mean over polarisations (0.39 across c and 0.00 along c). That is summed over the 2 transitions within about 0.03 eV of the lowest. The first transition at that point whose mean Kane energy is 1 eV or more lies 0.09 eV higher.", "Some polarisation reaches 1 per μm at 4.38 eV, and at 5.59 eV all of them do, a spread of 1.21 eV. By axis, it is first reached at 4.38 eV across c and 5.59 eV along c.", "Up to 11 eV, the mean ε₂, smoothed by 0.1 eV, has peaks of 5.3 at 8.1 eV and 5.8 at 9.3 eV.", "Spin–orbit coupling, which is left out, narrows the least direct gap by 0.17 eV, and may move the onsets by as much."]}, "run_times": {"this_property": ["HSE06 single point with band energies (14 atoms, 50 k-points, bands at 7 k-points): 19 s on 16 vCPUs (Intel Xeon).", "r²SCAN single point with independent-particle optics, 2 runs (14 atoms, 128 k-points): 25 s (1 k-point for the optics, 57 empty bands) and 6.1 min (77 empty bands, k·p interpolation between the k-points) on 4 vCPUs (Intel Xeon).", "Together these used 31 vCPU-minutes."]}}